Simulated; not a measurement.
{"formula": "Ca8Cu3In4N5", "space_group": "Immm", "property": "band gap", "method": {"name": "HSE06, without phonons or spin–orbit coupling, but for the values that name the coupling", "program": "dft", "known_error": "In our tests HSE06 closed several narrow gaps, of up to 0.3 eV, and an optical one of 0.75 eV. A zero can also be false where the real crystal has a lower symmetry."}, "notes": ["The calculation keeps the crystal's symmetry, so it could miss a gap that needs orbitals or charges to order, or atoms to pair."], "structure": {"cell": {"a": 3.618, "b": 12.151, "c": 17.74}, "sites": [["Ca", "8l", 0, 0.3467, 0.2126], ["Ca", "8l", 0, 0.3527, 0.4003], ["Cu", "2a", 0, 0, 0], ["Cu", "4i", 0, 0, 0.194], ["In", "4g", 0, 0.3378, 0], ["In", "4i", 0, 0, 0.4113], ["N", "2b", 0, 0.5, 0.5], ["N", "8l", 0, 0.154, 0.1941]], "relaxed_in": "r²SCAN", "starting_structure": "a calculated one from the Open Quantum Materials Database"}, "values": {"band_gap_eV": 0.0, "band_gap_with_spin_orbit_eV": 0.0}, "ground_state": {"method": "r²SCAN", "program": "dft", "energy_above_hull_meV_per_atom": 0, "band_gap_eV": 0.0, "magnetic_order": "none"}, "notes_on_the_results": {"notes": ["When HSE06 is made self-consistent with spin–orbit coupling, there is still no gap."]}, "run_times": {"this_property": ["HSE06 single point with band energies (20 atoms, 48 k-points, bands at 5 k-points): 54 s on 16 vCPUs (AMD EPYC).", "HSE06 single point (20 atoms, 48 k-points): 36 s on 16 vCPUs (AMD EPYC).", "r²SCAN+SOC single point with band energies (20 atoms, 81 k-points, with a search for the band edges over many further k-points): 50 s on 16 vCPUs (AMD EPYC).", "HSE06+SOC single point with band energies (20 atoms, 48 k-points, bands at 3 k-points): 8.6 min on 16 vCPUs (AMD EPYC).", "Together these used 2.9 vCPU-hours."]}}